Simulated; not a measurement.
{"formula": "W2MoTe2S4", "space_group": "P3m1", "property": "electric field gradients and quadrupole couplings", "method": {"name": "r²SCAN+rVV10", "program": "dft", "known_error": "In our tests on 74 crystals, 83 quadrupole couplings of various elements lay typically 10% from the measured ones, and within 25% four times in five, though small ones can be far off."}, "notes": ["The gradients are for atoms at rest. Vzz is the tensor's principal value of largest size. A coupling is the size of eQVzz/h, for the isotope's tabulated quadrupole moment Q (Stone, IAEA, INDC(NDS)-0833, 2021). A site's number counts its element's sites in the structure's order.", "Spin–orbit coupling is left out, which can move the gradients at and beside W and Te. In our tests it moved some heavy elements' by next to nothing, and Bi's in Bi₂Se₃ by over half.", "We haven't compared a gradient at W1 and W2 with measurement, so the known error doesn't cover it."], "caution": "The crystal's structure or ground state is in some doubt; see the notes after the results.", "structure": {"cell": {"a": 3.275, "c": 20.295}, "sites": [["W", "1a", 0, 0, 0], ["W", "1b", "1/3", "2/3", 0.3038], ["Mo", "1a", 0, 0, 0.637], ["Te", "1b", "1/3", "2/3", 0.5432], ["Te", "1b", "1/3", "2/3", 0.7307], ["S", "1a", 0, 0, 0.2285], ["S", "1a", 0, 0, 0.3791], ["S", "1b", "1/3", "2/3", 0.0753], ["S", "1b", "1/3", "2/3", 0.9247]], "relaxed_in": "r²SCAN+rVV10", "starting_structure": "a calculated one from the Alexandria database"}, "values": {"sites": {"W1": {"Vzz_1e21_V_per_m2": -19.5, "asymmetry": 0.0}, "W2": {"Vzz_1e21_V_per_m2": -19.6, "asymmetry": 0.0}, "Mo": {"Vzz_1e21_V_per_m2": -0.73, "asymmetry": 0.0, "isotope": "95Mo", "quadrupole_coupling_size_MHz": 0.387, "highest_NQR_line_MHz": 0.116}, "Te1": {"Vzz_1e21_V_per_m2": -19.2, "asymmetry": 0.0}, "Te2": {"Vzz_1e21_V_per_m2": -19.5, "asymmetry": 0.0}, "S1": {"Vzz_1e21_V_per_m2": -5.71, "asymmetry": 0.0, "Vzz_axis": "along c", "isotope": "33S", "quadrupole_coupling_size_MHz": 9.59, "highest_NQR_line_MHz": 4.79}, "S2": {"Vzz_1e21_V_per_m2": -5.48, "asymmetry": 0.0, "Vzz_axis": "along c", "isotope": "33S", "quadrupole_coupling_size_MHz": 9.2, "highest_NQR_line_MHz": 4.6}, "S3": {"Vzz_1e21_V_per_m2": -5.73, "asymmetry": 0.0, "Vzz_axis": "along c", "isotope": "33S", "quadrupole_coupling_size_MHz": 9.61, "highest_NQR_line_MHz": 4.81}, "S4": {"Vzz_1e21_V_per_m2": -5.78, "asymmetry": 0.0, "Vzz_axis": "along c", "isotope": "33S", "quadrupole_coupling_size_MHz": 9.7, "highest_NQR_line_MHz": 4.85}}}, "ground_state": {"method": "r²SCAN+rVV10", "program": "dft", "energy_above_hull_meV_per_atom": 88, "magnetic_order": "none"}, "notes_on_the_results": {"notes": ["By Löwdin's projections, S1's p orbital along the axis of Vzz holds 1.56 electrons, and the two across it 1.40 each on average; S3's p orbital along the axis of Vzz holds 1.56 electrons, and the two across it 1.40 each on average; S4's p orbital along the axis of Vzz holds 1.57 electrons, and the two across it 1.41 each on average. These counts move charge from anions to cations, so they compare only between sites with like neighbours, and to about 0.03 electron. In our tests an imbalance of under 0.2 electron followed the gradient poorly.", "The remaining notes are on the crystal's structure and ground state.", "In r²SCAN+rVV10, a gap as narrow as this crystal's is often half the real one, or less.", "Spin–orbit coupling takes the ground state's density of states at the Fermi level from 0.00 to 0.04 per eV per atom."]}, "run_times": {"this_property": ["r²SCAN+rVV10 single point with electric field gradients, 2 runs (9 atoms): 17 s (1,444 k-points) and 31 s (2,500 k-points) on 16 vCPUs (AMD EPYC).", "r²SCAN+rVV10 single point (9 atoms, 450 k-points): 52 s on 4 vCPUs (AMD EPYC).", "Together these used 16 vCPU-minutes."]}}